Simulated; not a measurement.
{"formula": "Ca2LaMgN", "space_group": "P4/mmm", "property": "electric field gradients and quadrupole couplings", "method": {"name": "r²SCAN+rVV10", "program": "dft", "known_error": "In our tests on 74 crystals, none a known magnet or with a U, 83 quadrupole couplings lay typically 10% from the measured ones, but small ones can be far off, and in four salts with nearly degenerate d orbitals Fe's Mössbauer splittings were mostly 1.6 to 3 times too large."}, "notes": ["The gradients are for atoms at rest. Vzz is the tensor's principal value of largest size. A coupling is the size of eQVzz/h, for the isotope's tabulated quadrupole moment Q (Stone, IAEA, INDC(NDS)-0833, 2021).", "The gradients are those of the magnetic state, whose order, uneven filling of the orbitals or slight distortion can give a site a gradient or an asymmetry that the structure's symmetry forbids. Where it makes a site's atoms differ, the largest is given. An NQR line leaves out the hyperfine field of that order, which would split it."], "caution": "Some of these results are doubtful; see the notes after them.", "structure": {"cell": {"a": 5.096, "c": 5.008}, "sites": [["Ca", "2e", 0, 0.5, 0.5], ["La", "1a", 0, 0, 0], ["Mg", "1c", 0.5, 0.5, 0], ["N", "1b", 0, 0, 0.5]], "relaxed_in": "r²SCAN+rVV10", "starting_structure": "a calculated one from the Alexandria database"}, "values": {"sites": {"Ca": {"Vzz_1e21_V_per_m2": -5.86, "asymmetry": 0.14, "isotope": "43Ca", "quadrupole_coupling_size_MHz": 5.79, "highest_NQR_line_MHz": 1.24}, "La": {"Vzz_1e21_V_per_m2": -37.2, "asymmetry": 0.0, "isotope": "139La", "quadrupole_coupling_size_MHz": 185, "highest_NQR_line_MHz": 39.7}, "Mg": {"Vzz_1e21_V_per_m2": 0.63, "asymmetry": 0.0, "isotope": "25Mg", "quadrupole_coupling_size_MHz": 3.03, "highest_NQR_line_MHz": 0.908}, "N": {"Vzz_1e21_V_per_m2": -4.01, "asymmetry": 0.0, "Vzz_axis": "along c (towards a neighbouring La)", "isotope": "14N", "quadrupole_coupling_size_MHz": 1.98, "highest_NQR_line_MHz": 1.49}}}, "ground_state": {"method": "r²SCAN+rVV10", "program": "dft", "energy_above_hull_meV_per_atom": 71, "magnetic_order": "antiferromagnetic"}, "notes_on_the_results": {"notes": ["By Löwdin's projections, N's p orbital along the axis of Vzz holds 1.47 electrons, and the two across it 1.39 each on average. These counts move charge from anions to cations, so they compare only between sites with like neighbours, and to about 0.03 electron. In our tests an imbalance of under 0.2 electron followed the gradient poorly.", "At Ca, La and Mg, a coarser mesh of k-points may change the gradient by up to a quarter, or by 0.04 × 10²¹ V/m² where it is small.", "The remaining notes are on the crystal's structure and ground state.", "Only some starts reach its moments, and DFT often gives such a metal moments that the real one lacks, so this one's may not be real."]}, "run_times": {"this_property": ["r²SCAN+rVV10 single point with electric field gradients, 2 runs (10 atoms, spin-polarised): 27 s (810 k-points) and 46 s (1,536 k-points) on 16 vCPUs (AMD EPYC).", "r²SCAN+rVV10 single point (10 atoms, 384 k-points, spin-polarised): 26 s on 16 vCPUs (AMD EPYC).", "Together these used 26 vCPU-minutes."]}}